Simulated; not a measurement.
{"formula": "Ba2GeO2S2", "space_group": "P2_1/m", "property": "electronic permittivity and Born charges", "method": {"name": "HSE06 perturbation theory, with the ions held, on the structure from r²SCAN", "program": "dft", "known_error": "In our tests of HSE06 on 19 crystals without moments, the electronic permittivity was typically 2% from the measured one, and at worst 35% too low."}, "notes": ["The indices and the reflectance, at normal incidence, hold well below the gap and above the vibrations, and the polarisability is by Clausius and Mossotti's relation. A single permittivity is a mean over directions, and the single index and the reflectance follow from the mean electronic permittivity. The principal indices are listed lowest first, and the birefringence is their spread.", "Tensors have x along a and y in the plane of a and b, and a Born tensor is that of the atom at its site's listed position, with a row for each direction of the field. An element's sites are numbered in the structure's order.", "The structure's stability wasn't tested in HSE06.", "The remaining notes are on the crystal's structure and ground state.", "The gap in r²SCAN is typically 20 to 30% too narrow, by our tests."], "caution": "Some of these results are doubtful; see the notes after them.", "values": {"electronic_permittivity": 3.88, "refractive_index": 1.97, "principal_refractive_indices": [1.941, 1.953, 2.011], "birefringence": 0.07, "reflectance_below_the_gap": 0.106, "electronic_polarisability_Å3_per_formula_unit": 18.4, "electronic_permittivity_tensor": [[3.85, 0, -0.09], [0, 3.77, 0], [-0.09, 0, 4.01]], "born_charges_e": [{"site": "Ba1", "mean": 2.58, "tensor": [[2.8, 0, -0.17], [0, 2.75, 0], [-0.06, 0, 2.18]]}, {"site": "Ba2", "mean": 2.78, "tensor": [[2.5, 0, 0.25], [0, 2.79, 0], [0.1, 0, 3.06]]}, {"site": "Ge", "mean": 2.64, "tensor": [[2.6, 0, -0.23], [0, 2.21, 0], [-0.24, 0, 3.1]]}, {"site": "O", "mean": -2.18, "tensor": [[-2.06, -0.15, -0.02], [-0.16, -2.3, -0.05], [-0.02, -0.03, -2.16]]}, {"site": "S1", "mean": -1.85, "tensor": [[-2.11, 0, 0.43], [0, -1.53, 0], [0.53, 0, -1.89]]}, {"site": "S2", "mean": -1.8, "tensor": [[-1.67, 0, -0.23], [0, -1.62, 0], [-0.3, 0, -2.12]]}]}, "structure": {"cell": {"a": 6.651, "b": 6.207, "c": 8.037, "beta": 107.91}, "sites": [["Ba", "2e", 0.1878, 0.25, 0.0347], ["Ba", "2e", 0.2089, 0.25, 0.5516], ["Ge", "2e", 0.7728, 0.25, 0.1984], ["O", "4f", 0.0546, 0.5249, 0.7537], ["S", "2e", 0.5955, 0.25, 0.3875], ["S", "2e", 0.6207, 0.25, 0.914]], "relaxed_in": "r²SCAN", "starting_structure": "a calculated one from the Open Quantum Materials Database"}, "ground_state": {"method": "r²SCAN", "program": "dft", "energy_above_hull_meV_per_atom": 16, "magnetic_order": "none"}, "notes_on_the_results": {"notes": ["Those differ slightly, which adds to the error of any difference between the runs, and can by itself fail a check.", "The field's k-mesh was a little too coarse. So HSE06's response is corrected by two thirds of the change that r²SCAN shows from that mesh to a converged one, since HSE06's electronic permittivity changed by about that share in our tests. Uncorrected, the mean electronic permittivity is 3.82."]}, "run_times": {"this_property": ["HSE06 single point (14 atoms, 12 k-points): 8 s on 16 vCPUs (Intel Xeon).", "HSE06 DFPT permittivity and Born charges with their ground state (14 atoms, 12 k-points): 6.8 min on 16 vCPUs (Intel Xeon).", "r²SCAN DFPT permittivity and Born charges with their ground state (14 atoms, 12 k-points): 87 s on 16 vCPUs (AMD EPYC).", "r²SCAN DFPT permittivity and Born charges with their ground state (14 atoms, 30 k-points, further k-points of its own for the field's response): 27 s on 16 vCPUs (Intel Xeon).", "Together these used 2.4 vCPU-hours."]}}